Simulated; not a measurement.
{"formula": "AgNiRuF6", "space_group": "P-31c", "property": "band gap and magnetic moments under pressure", "method": {"name": "r²SCAN+U (U = 2.4 eV on Ni), from cells of slightly less and more volume with the shape and atoms relaxed, at 0 K", "program": "dft", "known_error": "In our tests of r²SCAN on nine mostly stiff crystals without moments, the gap's dE/d ln V was on average 1.0 eV from the measured one and its dE/dP 7 meV per GPa, though a soft crystal's error per GPa can be many times that, and those tests say nothing of a magnet's slopes."}, "notes": ["The remaining notes are on the crystal's structure and ground state.", "r²SCAN+U can choose the wrong magnetic order, or give one to a crystal that really has none."], "caution": "The crystal's structure or ground state is in some doubt; see the notes after the results.", "values": {"gap_slope_with_pressure_meV_per_GPa": -27.5, "gap_slope_with_log_volume_eV": 1.44, "least_direct_gap_slope_with_log_volume_eV": 1.44, "log_moment_slope_with_log_volume": 0.02, "hydrostatic_bulk_modulus_GPa": 52.5}, "structure": {"cell": {"a": 5.315, "c": 10.381}, "sites": [["Ag", "2b", 0, 0, 0], ["Ni", "2c", "1/3", "2/3", 0.25], ["Ru", "2d", "2/3", "1/3", 0.25], ["F", "12i", 0.0012, 0.3558, 0.6485]], "relaxed_in": "r²SCAN+U (U = 2.4 eV on Ni)", "starting_structure": "a calculated one from the Alexandria database"}, "ground_state": {"method": "r²SCAN+U", "program": "dft", "energy_above_hull_meV_per_atom": 56, "band_gap_eV": 0.8, "magnetic_order": "ferromagnetic", "kind_of_order_is_decided_in_this_method": false}, "notes_on_the_results": {"notes": ["With 2% less and more volume (steps of 0.02 in ln V), and the shape and atoms relaxed, in the same magnetic order, the pressure changes by +1.09 and −1.01 GPa, which is a bulk modulus of 52.5 GPa. Each 1% of volume changes a by 0.08% and c by 0.84%.", "The r²SCAN+U gap changes by −32 meV when squeezed and by +26 meV when stretched, so dE/d ln V is 1.44 eV and dE/dP is −27.5 meV per GPa.", "The gap stays direct, so the least direct gap has nearly the same slope.", "The integral of the spin density's size, which is 0.35 μB per atom, changes by −0.05% when squeezed and by +0.05% when stretched, so d ln m/d ln V is 0.02. The net moment doesn't change.", "The remaining notes are on the crystal's structure and ground state.", "The magnetic order is undecided, since the lowest states are too close to rank with confidence.", "The gap depends on the order: in r²SCAN+U and on the same k-points, another state, with opposed spins and no net moment, has a gap that is 0.06 eV wider.", "The crystal has moments on Ru, which has no U, and in our tests on such compounds the gap in r²SCAN+U was typically a third of HSE06's.", "The ground state leaves out spin–orbit coupling, which is strong on Ru, and can change or remove the moments, and with them the order and any gap."]}, "run_times": {"this_property": ["r²SCAN+U relaxation in a fixed cell, 7 runs (18 atoms, 196 k-points, spin-polarised): from 18 s (3 steps) to 23 s (2 steps) on 16 vCPUs (AMD EPYC), summing to 2.3 min.", "r²SCAN+U single point with band energies, 3 runs (18 atoms, 196 k-points, bands at 31 k-points, spin-polarised): 13 to 21 s each on 16 vCPUs (AMD EPYC), summing to 49 s.", "Together these used 50 vCPU-minutes."]}}